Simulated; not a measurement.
{"formula": "FrSrAs", "space_group": "P4/nmm", "property": "electric field gradients and quadrupole couplings", "method": {"name": "r²SCAN+rVV10", "program": "dft", "known_error": "In our tests on 74 crystals, 83 quadrupole couplings of various elements lay typically 10% from the measured ones, and within 25% four times in five, though small ones can be far off."}, "notes": ["The gradients are for atoms at rest. Vzz is the tensor's principal value of largest size. A coupling is the size of eQVzz/h, for the isotope's tabulated quadrupole moment Q (Stone, IAEA, INDC(NDS)-0833, 2021).", "We haven't compared a gradient at Fr with measurement, so the known error doesn't cover it.", "The values leave out spin–orbit coupling.", "The remaining notes are on the crystal's structure and ground state.", "Nearly all the compounds of Fr from which the hull is built are copies of like elements' compounds, so a missing competing phase is likelier than usual.", "The gap in r²SCAN+rVV10 is typically 20 to 30% too narrow, by our tests."], "structure": {"origin_choice": 2, "cell": {"a": 5.442, "c": 8.36}, "sites": [["Fr", "2c", 0.25, 0.25, 0.3781], ["Sr", "2a", 0.75, 0.25, 0], ["As", "2c", 0.25, 0.25, 0.8169]], "relaxed_in": "r²SCAN+rVV10", "starting_structure": "a guess, made by putting other elements into another crystal's structure, with its cell estimated from like compounds, by learned potentials and a fit to DFT's volumes"}, "values": {"sites": {"Fr": {"Vzz_1e21_V_per_m2": -6.29, "asymmetry": 0.0}, "Sr": {"Vzz_1e21_V_per_m2": 4.47, "asymmetry": 0.0, "isotope": "87Sr", "quadrupole_coupling_size_MHz": 33.0, "highest_NQR_line_MHz": 5.49}, "As": {"Vzz_1e21_V_per_m2": 2.79, "asymmetry": 0.0, "Vzz_axis": "along c", "isotope": "75As", "quadrupole_coupling_size_MHz": 21.0, "highest_NQR_line_MHz": 10.5}}}, "ground_state": {"method": "r²SCAN+rVV10", "program": "dft", "energy_above_hull_meV_per_atom": 0, "magnetic_order": "none"}, "notes_on_the_results": {"notes": ["By Löwdin's projections, As's p orbital along the axis of Vzz holds 1.43 electrons, and the two across it 1.45 each on average. These counts move charge from anions to cations, so they compare only between sites with like neighbours, and to about 0.03 electron. In our tests an imbalance of under 0.2 electron followed the gradient poorly."]}, "run_times": {"this_property": ["r²SCAN+rVV10 single point with electric field gradients (6 atoms, 150 k-points): 13 s on 4 vCPUs (AMD EPYC).", "r²SCAN+rVV10 single point (6 atoms, 150 k-points): 27 s on 4 vCPUs (Intel Xeon).", "Together these used 2.7 vCPU-minutes."]}}